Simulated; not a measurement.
{"formula": "Ti2VIr", "space_group": "P4/mmm", "property": "magnetic ordering temperature, exchange couplings and magnons", "method": {"name": "r²SCAN linear response, with a classical Monte Carlo", "program": "The DFT code and UppASD 6.0.2"}, "notes": ["The spins are turned slightly, with all the electrons free to relax, and the energy is mapped on E = −Σ J e·e over pairs of unit vectors, so a positive J favours parallel spins.", "The model leaves out anisotropy, which can hold a collinear order against a small gain.", "The Curie–Weiss temperature is much rougher than an ordering temperature, and can have the wrong sign where couplings compete.", "A coupling's neighbours are the number of such pairs that an atom of its first site has, on average.", "The values leave out spin–orbit coupling.", "The remaining notes are on the crystal's structure and ground state.", "r²SCAN can give a metal moments that are too large, or that the real one lacks, and can choose the wrong order."], "caution": "Some of these results are doubtful; see the notes after them.", "structure": {"cell": {"a": 4.407, "c": 3.083}, "sites": [["Ti", "2e", 0, 0.5, 0.5], ["V", "1a", 0, 0, 0], ["Ir", "1c", 0.5, 0.5, 0]], "relaxed_in": "r²SCAN", "starting_structure": "a calculated one from the Alexandria database"}, "values": {"neel_temperature_K": null, "mean_field_temperature_K": null, "curie_weiss_temperature_K": 56, "model_keeps_the_order": false, "magnon_bandwidth_meV": null, "mean_spins_with_what_they_induce_μB": {"V": 1.83}, "chief_couplings": [{"pair": "V–V", "distance_Å": 3.08, "neighbours": 1, "spins": "opposed", "J_meV": -5.7}, {"pair": "V–V", "distance_Å": 3.08, "neighbours": 1, "spins": "parallel", "J_meV": -0.1}, {"pair": "V–V", "distance_Å": 4.41, "neighbours": 4, "spins": "parallel", "J_meV": 13.7}, {"pair": "V–V", "distance_Å": 5.38, "neighbours": 4, "spins": "opposed", "J_meV": 1.1}, {"pair": "V–V", "distance_Å": 5.38, "neighbours": 4, "spins": "parallel", "J_meV": -0.8}, {"pair": "V–V", "distance_Å": 6.17, "neighbours": 2, "spins": "opposed", "J_meV": -14.2}, {"pair": "V–V", "distance_Å": 6.23, "neighbours": 4, "spins": "parallel", "J_meV": -4.7}, {"pair": "V–V", "distance_Å": 6.95, "neighbours": 4, "spins": "parallel", "J_meV": 1.5}, {"pair": "V–V", "distance_Å": 6.95, "neighbours": 4, "spins": "opposed", "J_meV": -1.3}, {"pair": "V–V", "distance_Å": 9.25, "neighbours": 1, "spins": "opposed", "J_meV": 1.8}, {"pair": "V–V", "distance_Å": 9.25, "neighbours": 1, "spins": "parallel", "J_meV": -0.2}]}, "ground_state": {"method": "r²SCAN", "program": "dft", "energy_above_hull_meV_per_atom": 37, "magnetic_order": "antiferromagnetic"}, "notes_on_the_results": {"notes": ["In this calculation it is a metal.", "All of one atom's couplings add up to: V +71.2 meV. In such a sum each counts as positive where it favours this order. The model fades them out between 12 and 24 Å, and each sum is of the faded ones, though the chief couplings are given whole. Pairs that the crystal's symmetry relates have different couplings in this order, which no Heisenberg model on a rigid lattice would give. One cause may be that the order strains the cell, so that the pairs' lengths differ from those listed by up to 0.02 Å. The couplings are therefore averaged, and then add up to: V +67.3 meV. In the model, parallel spins lie 26 meV per spin above this order, with the structure held.", "Cooled in UppASD, the model ends in a spiral or canted state, 0.62 meV per spin below this order. That gain is 1.8% of the cooled state's energy. In that state the V–V pairs at 3.08 Å that are parallel in this order have a mean cosine of −0.14, and the V–V pairs at 3.08 Å that are opposed in this order have a mean cosine of −0.14. That is for the averaged couplings. With those that were calculated, a small turn lowers this order's energy.", "In a classical Monte Carlo (UppASD) the cooled state orders at 170 K, against 261 K in mean field. Since that state isn't the collinear order that was calculated, neither of its temperatures is given as a value.", "The response is on a k-mesh of 432 points, with a smearing of 0.1 eV.", "A metal's distant couplings converge slowly. In our test on 142 metals of up to 16 atoms, by the force theorem, a k-mesh 1.5 times as fine, with the couplings faded out by 36 Å, changed the mean-field temperature by a median 1%. It changed those stiffnesses and magnon speeds that we would give as values by a median 3%, and one in ten by over 14%, and it reversed the order's stability against small turns in 9 of the metals.", "The remaining notes are on the crystal's structure and ground state.", "The crystal lies 37 meV per atom above another structure of this formula, one from the Materials Project in space group Fm-3m."]}, "run_times": {"this_property": ["r²SCAN single point (16 atoms, 72 k-points, spin-polarised, light settings): 15 s on 4 vCPUs (Intel Xeon).", "r²SCAN single point with exchange couplings (16 atoms, 432 k-points, spin-polarised): 15 min on 16 vCPUs (Intel Xeon).", "UppASD, classical Heisenberg Monte Carlo temperature scan with the model's ground state (4 spins and 1,996 couplings per cell, supercells of some thousands of spins): 21 min on 2 vCPUs (AMD EPYC).", "Together these used 4.7 vCPU-hours."]}}